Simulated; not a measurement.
{"formula": "SrHf4N6", "space_group": "Cmcm", "property": "electric field gradients and quadrupole couplings", "method": {"name": "r²SCAN", "program": "dft", "known_error": "In our tests on 74 crystals, 83 quadrupole couplings of various elements lay typically 10% from the measured ones, and within 25% four times in five, though small ones can be far off."}, "notes": ["The gradients are for atoms at rest. Vzz is the tensor's principal value of largest size. A coupling is the size of eQVzz/h, for the isotope's tabulated quadrupole moment Q (Stone, IAEA, INDC(NDS)-0833, 2021). A site's number counts its element's sites in the structure's order.", "Spin–orbit coupling is left out, which can move the gradients at and beside Hf. In our tests it moved some heavy elements' by next to nothing, and Bi's in Bi₂Se₃ by over half."], "caution": "Some of these results are doubtful; see the notes after them.", "values": {"sites": {"Sr": {"Vzz_1e21_V_per_m2": -6.0, "asymmetry": 0.77, "isotope": "87Sr", "quadrupole_coupling_size_MHz": 44.3, "highest_NQR_line_MHz": 7.01}, "Hf1": {"Vzz_1e21_V_per_m2": 9.9, "asymmetry": 0.84, "isotope": "177Hf", "quadrupole_coupling_size_MHz": 807, "highest_NQR_line_MHz": 160}, "Hf2": {"Vzz_1e21_V_per_m2": -11.2, "asymmetry": 0.76, "isotope": "177Hf", "quadrupole_coupling_size_MHz": 909, "highest_NQR_line_MHz": 183}, "N1": {"Vzz_1e21_V_per_m2": -1.09, "asymmetry": 0.5, "Vzz_axis": "at 52° to its shortest bond (to Hf)", "isotope": "14N", "quadrupole_coupling_size_MHz": 0.539, "highest_NQR_line_MHz": 0.472}, "N2": {"Vzz_1e21_V_per_m2": -1.81, "asymmetry": 0.81, "Vzz_axis": "along c", "isotope": "14N", "quadrupole_coupling_size_MHz": 0.897, "highest_NQR_line_MHz": 0.854}, "N3": {"Vzz_1e21_V_per_m2": 0.32, "asymmetry": 0.97, "Vzz_axis": "along a", "isotope": "14N", "quadrupole_coupling_size_MHz": 0.159, "highest_NQR_line_MHz": 0.158}, "N4": {"Vzz_1e21_V_per_m2": -2.21, "asymmetry": 0.79, "Vzz_axis": "towards a neighbouring Hf", "isotope": "14N", "quadrupole_coupling_size_MHz": 1.09, "highest_NQR_line_MHz": 1.04}}}, "structure": {"cell": {"a": 3.204, "b": 10.674, "c": 16.805}, "sites": [["Sr", "4c", 0, 0.1514, 0.25], ["Hf", "8f", 0, 0.1025, 0.6387], ["Hf", "8f", 0, 0.3687, 0.547], ["N", "4a", 0, 0, 0], ["N", "4c", 0, 0.8301, 0.25], ["N", "8f", 0, 0.2646, 0.0789], ["N", "8f", 0, 0.4742, 0.6491]], "relaxed_in": "r²SCAN", "starting_structure": "a calculated one from the Alexandria database"}, "ground_state": {"method": "r²SCAN", "program": "dft", "energy_above_hull_meV_per_atom": 0, "magnetic_order": "none"}, "notes_on_the_results": {"notes": ["By Löwdin's projections, N1's p orbital along the axis of Vzz holds 1.46 electrons, and the two across it 1.43 each on average; N2's p orbital along the axis of Vzz holds 1.43 electrons, and the two across it 1.38 each on average; N4's p orbital along the axis of Vzz holds 1.46 electrons, and the two across it 1.38 each on average. These counts move charge from anions to cations, so they compare only between sites with like neighbours, and to about 0.03 electron. In our tests an imbalance of under 0.2 electron followed the gradient poorly.", "Where the asymmetry is near 1, Vzz's sign and axis say little.", "The remaining notes are on the crystal's structure and ground state.", "At its size, the gap in r²SCAN is typically 20 to 40% too narrow, by our tests, and can be under half the real one."]}, "run_times": {"this_property": ["r²SCAN single point with electric field gradients (22 atoms, 160 k-points): 16 s on 16 vCPUs (AMD EPYC).", "r²SCAN single point (22 atoms, 160 k-points): 23 s on 16 vCPUs (AMD EPYC).", "Together these used 10 vCPU-minutes."]}}